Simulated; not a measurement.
{"formula": "YIr2In7", "space_group": "I4/mmm", "property": "electric field gradients and quadrupole couplings", "method": {"name": "r²SCAN", "program": "dft", "known_error": "These runs use's own PAW data, which differ from the ground state's."}, "notes": ["The gradients are for atoms at rest. Vzz is the tensor's principal value of largest size. A coupling is the size of eQVzz/h, for the isotope's tabulated quadrupole moment Q (Stone, IAEA, INDC(NDS)-0833, 2021). A site's number counts its element's sites in the structure's order.", "Spin–orbit coupling is left out, which can move the gradients at and beside Ir and In. In our tests it moved some heavy elements' by next to nothing, and Bi's in Bi₂Se₃ by over half."], "caution": "Some of these results are doubtful; see the notes after them.", "structure": {"cell": {"a": 4.562, "c": 21.715}, "sites": [["Y", "2a", 0, 0, 0], ["Ir", "4e", 0, 0, 0.1728], ["In", "2b", 0, 0, 0.5], ["In", "4d", 0, 0.5, 0.25], ["In", "8g", 0, 0.5, 0.1078]], "relaxed_in": "r²SCAN", "starting_structure": "a calculated one, made by putting other elements into a structure from the Materials Project or the Crystallography Open Database and relaxing it with the learned potential PET-OMat"}, "values": {"sites": {"Y": {"Vzz_1e21_V_per_m2": 0.66, "asymmetry": 0.0}, "Ir": {"Vzz_1e21_V_per_m2": -4.22, "asymmetry": 0.0, "Vzz_axis": "along c", "isotope": "191Ir", "quadrupole_coupling_size_MHz": 83.3, "highest_NQR_line_MHz": 41.7}, "In1": {"Vzz_1e21_V_per_m2": 11.8, "asymmetry": 0.0, "isotope": "115In", "quadrupole_coupling_size_MHz": 219, "highest_NQR_line_MHz": 36.6}, "In2": {"Vzz_1e21_V_per_m2": -2.97, "asymmetry": 0.0, "isotope": "115In", "quadrupole_coupling_size_MHz": 55.5, "highest_NQR_line_MHz": 9.25}, "In3": {"Vzz_1e21_V_per_m2": 21.4, "asymmetry": 0.56, "isotope": "115In", "quadrupole_coupling_size_MHz": 399, "highest_NQR_line_MHz": 64.8}}}, "ground_state": {"method": "r²SCAN", "program": "dft", "energy_above_hull_meV_per_atom": 12, "magnetic_order": "none"}, "notes_on_the_results": {"notes": ["At Ir, a coarser mesh of k-points changes the gradient by 7%.", "By Löwdin's projections in the DFT code, Ir's d orbitals hold 8.27 electrons, and dxy + dx²−y² − (dxz + dyz)/2 − dz² is −0.01, with z along the axis of Vzz. These counts move charge from anions to cations, so they compare only between sites with like neighbours, and to about 0.03 electron. A positive imbalance makes Vzz more positive, but uneven p orbitals, which aren't counted, often outweigh it.", "The gradient at Ir is less sure than the known error says.", "At Y, In1, In2 and In3, a coarser mesh of k-points may change the gradient by up to a quarter, or by 0.04 × 10²¹ V/m² where it is small."]}, "run_times": {"this_property": ["r²SCAN single point with electric field gradients (10 atoms, 1,944 k-points): 38 s on 4 vCPUs (Intel Xeon).", "r²SCAN single point with electric field gradients on a coarser k-mesh as a check (10 atoms, 800 k-points): 22 s on 4 vCPUs (Intel Xeon).", "r²SCAN single point (10 atoms, 512 k-points): 25 s on 4 vCPUs (AMD EPYC).", "Together these used 5.7 vCPU-minutes."]}}